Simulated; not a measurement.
{"formula": "La2MgIn9", "space_group": "P4/mmm", "property": "electric field gradients and quadrupole couplings", "method": {"name": "r²SCAN", "program": "dft", "known_error": "In our tests on 74 crystals, 83 quadrupole couplings of various elements lay typically 10% from the measured ones, and within 25% four times in five, though small ones can be far off."}, "notes": ["The gradients are for atoms at rest. Vzz is the tensor's principal value of largest size. A coupling is the size of eQVzz/h, for the isotope's tabulated quadrupole moment Q (Stone, IAEA, INDC(NDS)-0833, 2021). A site's number counts its element's sites in the structure's order.", "Spin–orbit coupling is left out, which can move the gradients at and beside In. In our tests it moved some heavy elements' by next to nothing, and Bi's in Bi₂Se₃ by over half."], "caution": "Some of these results are doubtful; see the notes after them.", "structure": {"cell": {"a": 4.75, "c": 13.896}, "sites": [["La", "2g", 0, 0, 0.3247], ["Mg", "1a", 0, 0, 0], ["In", "1c", 0.5, 0.5, 0], ["In", "2e", 0, 0.5, 0.5], ["In", "2h", 0.5, 0.5, 0.3398], ["In", "4i", 0, 0.5, 0.1505]], "relaxed_in": "r²SCAN", "starting_structure": "a calculated one from the Alexandria database"}, "values": {"sites": {"La": {"Vzz_1e21_V_per_m2": 0.41, "asymmetry": 0.0, "isotope": "139La", "quadrupole_coupling_size_MHz": 2.04, "highest_NQR_line_MHz": 0.436}, "Mg": {"Vzz_1e21_V_per_m2": -0.05, "asymmetry": 0.0, "isotope": "25Mg", "quadrupole_coupling_size_MHz": 0.236, "highest_NQR_line_MHz": 0.071}, "In1": {"Vzz_1e21_V_per_m2": -0.83, "asymmetry": 0.0, "Vzz_axis": "along c", "isotope": "115In", "quadrupole_coupling_size_MHz": 15.5, "highest_NQR_line_MHz": 2.59}, "In2": {"Vzz_1e21_V_per_m2": 9.71, "asymmetry": 0.55, "Vzz_axis": "at right angles to c", "isotope": "115In", "quadrupole_coupling_size_MHz": 181, "highest_NQR_line_MHz": 29.4}, "In3": {"Vzz_1e21_V_per_m2": 11.7, "asymmetry": 0.0, "Vzz_axis": "along c", "isotope": "115In", "quadrupole_coupling_size_MHz": 218, "highest_NQR_line_MHz": 36.3}, "In4": {"Vzz_1e21_V_per_m2": 6.54, "asymmetry": 0.45, "Vzz_axis": "at right angles to c", "isotope": "115In", "quadrupole_coupling_size_MHz": 122, "highest_NQR_line_MHz": 20.0}}}, "ground_state": {"method": "r²SCAN", "program": "dft", "energy_above_hull_meV_per_atom": 18, "magnetic_order": "none"}, "notes_on_the_results": {"notes": ["At In1, a coarser mesh of k-points changes the gradient by 7%.", "By Löwdin's projections, In2's p orbital along the axis of Vzz holds 0.56 electrons, and the two across it 0.70 each on average; In3's p orbital along the axis of Vzz holds 0.52 electrons, and the two across it 0.67 each on average; In4's p orbital along the axis of Vzz holds 0.57 electrons, and the two across it 0.73 each on average. These counts move charge from anions to cations, so they compare only between sites with like neighbours, and to about 0.03 electron. In our tests an imbalance of under 0.2 electron followed the gradient poorly.", "At La and Mg, a coarser mesh of k-points may change the gradient by up to a quarter, or by 0.04 × 10²¹ V/m² where it is small."]}, "run_times": {"this_property": ["r²SCAN single point with electric field gradients (12 atoms, 588 k-points): 9 s on 16 vCPUs (AMD EPYC).", "r²SCAN single point with electric field gradients (12 atoms, 288 k-points): 31 s on 4 vCPUs (AMD EPYC).", "r²SCAN single point (12 atoms, 288 k-points): 41 s on 4 vCPUs (AMD EPYC).", "Together these used 7.2 vCPU-minutes."]}}